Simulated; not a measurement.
{"formula": "FePO4", "space_group": "Cmcm", "property": "effective masses", "method": {"name": "r²SCAN+U without spin–orbit coupling or phonons, as the bare bands' conductivity masses, averaged over each edge's carriers at 300 K", "program": "The DFT code and BoltzTraP2 26.3.1", "known_error": "We have no test on magnets or on bands as narrow as its electrons', whose masses depend strongly on the functional and the U, and whose real carriers often hop as small polarons."}, "notes": ["A carrier's mass is the harmonic mean over directions.", "The distance to the next band is the least at one k-point, among the states within 0.1 eV of the edge.", "The moments are held in their order, which a real crystal may have lost at 300 K. Another order, even of nearly the same energy, can halve or double a heavy mass.", "Values are capped at 50 mₑ. A heavier mass is only rough, and the interpolation's noise can make it far too light.", "These masses can depend strongly on the U, and with the same U two codes differed by a quarter in one of our tests. Real carriers in such a crystal may hop as small polarons, which are left out.", "Coordinates of k are in the reciprocal axes of the conventional cell.", "The remaining notes are on the crystal's structure and ground state.", "In our tests on oxides, the gap in r²SCAN with a U missed measured ones by 0.5 eV on average, and was about as often too wide as too narrow.", "r²SCAN+U can choose the wrong magnetic order, or give one to a crystal that really has none."], "caution": "The crystal's structure or ground state is in some doubt; see the notes after the results.", "values": {"electron_mass_mₑ": 11, "electron_masses_by_direction_mₑ": {"along a": 4.1, "along b": "over 50", "along c": "over 50"}, "electron_density_of_states_mass_mₑ": 14, "effective_density_of_conduction_states_at_300_K_per_cm3": 1.3e+21, "conduction_bottom_at": "zone-boundary point k = (0, 1, 0)", "distance_to_the_next_conduction_band_of_its_spin_eV": 0.13, "hole_mass_mₑ": 2.0, "hole_masses_by_direction_mₑ": {"along a": 1.1, "along b": 3.1, "along c": 4.3}, "hole_density_of_states_mass_mₑ": 2.5, "effective_density_of_valence_states_at_300_K_per_cm3": 1e+20, "valence_top_at": "zone-boundary point k = (0, 1, 0)", "distance_to_the_next_valence_band_of_its_spin_eV": 0.15}, "structure": {"cell": {"a": 5.233, "b": 7.805, "c": 6.363}, "sites": [["Fe", "4a", 0, 0, 0], ["P", "4c", 0, 0.3491, 0.25], ["O", "8f", 0, 0.2423, 0.0511], ["O", "8g", 0.2432, 0.4659, 0.25]], "relaxed_in": "r²SCAN+U (U = 2.5 eV on Fe)", "starting_structure": "a calculated one from the Materials Project"}, "ground_state": {"method": "r²SCAN+U", "program": "dft", "energy_above_hull_meV_per_atom": 0, "magnetic_order": "antiferromagnetic"}, "notes_on_the_results": {"notes": ["Electrons, whose edge lies at the zone-boundary point k = (0, 1, 0): 4.08 mₑ along a, 69 along b and 170 along c, with a harmonic mean of 11.3. Their density-of-states mass, with all bands and valleys, is 13.9 mₑ. At the edge's own wavevector, the next band of its spin lies 0.22 eV higher. Among the states within 0.1 eV of the edge, that vertical distance falls to about 0.13 eV.", "The remaining notes are on the crystal's structure and ground state.", "In rougher runs, whose k-points may differ, another magnetic order has nearly the lowest one's energy, and a gap in r²SCAN+U that is about 0.3 eV narrower."]}, "run_times": {"this_property": ["r²SCAN+U single point with band energies, 5 runs (12 atoms, 320 k-points, spin-polarised): from 16 s (bands at 320 k-points) to 36 s (bands at 283 k-points) on 16 vCPUs, summing to 2.0 min.", "BoltzTraP2, band interpolation and Boltzmann transport (12 atoms, 12 bands, 624 irreducible k-points): 12 s on 4 vCPUs (Intel Xeon).", "Together these used 33 vCPU-minutes."]}}